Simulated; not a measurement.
{"formula": "BaZnPF", "space_group": "P4/nmm", "property": "point defect", "of": {"defect": "interstitial H"}, "method": {"name": "r²SCAN supercell at one k-point, searched from several starting structures in PBEsol, relaxed in VASP, given its energies by single points in our DFT code, corrected for its size, and set against HSE06's band edges", "program": "VASP 6.6.1 for the supercells' structures, with our DFT code for their energies, our DFT code for the band edges and the permittivity, and pydefect 0.10.1 for the correction", "known_error": "Hydrogen's levels were 0.07 eV from measured ones on average in eight semiconductors; formation energies were 0.5 eV off for Schottky and Frenkel pairs, nearly all in halides, and a like calculation of neutral oxygen vacancies was 0.8 eV off. All those tests but the oxygen vacancies' had VASP's energies for the supercells, and not our DFT code's. The cells weren't relaxed again in our DFT code, which would usually change the energies only slightly."}, "notes": ["Charges from +1 to −1 were calculated, in a supercell of 64 atoms whose images lie 11.7 Å apart. There, at one mean-value k-point, away from Γ, VASP relaxed eleven defect structures with PBEsol, and then, with r²SCAN, the best at each charge that the defect held. A relaxation stops, often at its first step in the second functional, once it is predicted to gain under 4 meV more in the first or 8 meV in the second, and that gain is counted. One that runs out of steps may have up to 50 meV left. The size correction (after Kumagai and Oba) uses a static permittivity of 12.8 to 17.4 by axis.", "H₂ is taken as no richer than at 1000 K and 1 bar, and all else is at 0 K. Steam and hydrogen's other gaseous compounds are counted only as solids at 0 K, so in a crystal that hydrogen reduces easily the true formation energy is higher.", "Only its likeliest places were calculated, so a lower one may have been missed. Only the nearest neighbours are listed, so longer bonds may be left out."], "structure": {"origin_choice": 2, "cell": {"a": 4.141, "c": 9.497}, "sites": [["Ba", "2c", 0.25, 0.25, 0.3312], ["Zn", "2a", 0.75, 0.25, 0], ["P", "2c", 0.25, 0.25, 0.8531], ["F", "2b", 0.75, 0.25, 0.5]], "relaxed_in": "r²SCAN", "starting_structure": "a measured one from the Crystallography Open Database"}, "values": {"host_band_gap_eV": 1.23, "stable_charges": [1, 0], "transition_levels": [{"charges": "+1/0", "above_valence_band_eV": 1.21, "below_conduction_band_eV": 0.01, "kind": "shallow donor"}], "formation_energy_with_fermi_level_at_valence_band_top_eV": {"+1": 0.47, "0": 1.68, "-1": 3.47}, "formation_energy_with_fermi_level_in_mid_gap_eV": 1.08, "growth_for_these_energies": {"favours_the_defect": "most", "chemical_potentials_from_elements_at_0_K_eV": {"H": -0.71}, "in_equilibrium_with": ["H₂ gas at 1000 K and 1 bar"]}}, "ground_state": {"method": "r²SCAN", "program": "our DFT code", "energy_above_hull_meV_per_atom": 0, "magnetic_order": "none"}, "notes_on_the_results": {"notes": ["Aligned by the mean electrostatic potential, HSE06's valence-band top lies 0.29 eV below r²SCAN's, and its conduction-band bottom 0.20 eV above r²SCAN's, whose gap is 0.74 eV with the supercell's settings. Unless it is said below, a deep level stays put while those edges move, so its depth changes by that edge's shift.", "The formation energies and levels are from single points in our DFT code with r²SCAN, at the same k-point, on the structures that VASP relaxed: the perfect cell's and the defect's at charges of +1 and −1. The elements' energies are our DFT code's too, as the chemical potentials are. The structures, the spins, the orbitals that decide which states count and the band masses are VASP's. So are r²SCAN's own gap and band edges above.", "The level (+1/0) is shallow: no deeper state of its electron was found by a search that began in PBEsol, and a hydrogen-like model with a calculated band mass of 0.26 free-electron masses binds it by roughly 0.014 eV. No negative state was found to be stable in the gap (though the crossing (+1/−1) lies only 0.28 eV inside the conduction band).", "At a charge of +1, it has 1 P at 1.45 Å.", "At a charge of −1 it or the atoms near it can rearrange, but the best such structure that was found misses being stable by 0.57 eV where it comes nearest: it has 1 Zn at 1.62 Å.", "The remaining notes are on the crystal's structure and ground state.", "At its size, the gap in r²SCAN is typically 20 to 40% too narrow, by our tests, and can be under half the real one."]}, "run_times": {"this_property": ["Our DFT code, r²SCAN single point (8 atoms, 64 k-points): 8 s on 4 vCPUs (AMD EPYC).", "Our DFT code, HSE06 single point (8 atoms, 147 k-points): 25 s on 16 vCPUs (Intel Xeon).", "Our DFT code, r²SCAN single point with band energies (8 atoms, 147 k-points, bands at 4 k-points): 6 s on 4 vCPUs (Intel Xeon).", "Our DFT code, r²SCAN DFPT Γ-point phonons, permittivity and Born charges with their ground state (8 atoms, 256 k-points, further k-points of its own for the field's response): 48 s on 16 vCPUs (AMD EPYC).", "pydefect, finite-size charge corrections, 11 runs: 2 to 4 s each on 4 vCPUs, summing to 24 s.", "Our DFT code, r²SCAN single point, 3 runs (1 k-point): from 38 s (65 atoms, charged cell) to 47 s (64 atoms) on 4 vCPUs (Intel Xeon), summing to 2.0 min.", "Its runs, timed or not, include those on the perfect crystal, and any on an element, but not those behind its hull of competing phases."]}}